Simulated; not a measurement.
{"formula": "HfZrAgAu", "space_group": "P4mm", "property": "Mössbauer parameters", "of": {"nucleus": "197Au"}, "method": {"name": "r²SCAN", "program": "dft", "known_error": "Those of linear gold(I) were 11 to 38% too small, and those of square-planar gold(III) up to 1.9 mm/s off, most of all where the measured one is near zero."}, "notes": ["Spin–orbit coupling is left out, which can move the gradients at and beside Hf and Au. In our tests it moved some heavy elements' by next to nothing, and Bi's in Bi₂Se₃ by over half.", "The line was fitted to shifts from −1.47 to +2.45 mm/s, so one outside that range may be further off."], "structure": {"cell": {"a": 3.481, "c": 6.474}, "sites": [["Hf", "1a", 0, 0, 0], ["Zr", "1b", 0.5, 0.5, 0.2927], ["Ag", "1a", 0, 0, 0.5352], ["Au", "1b", 0.5, 0.5, 0.7754]], "relaxed_in": "r²SCAN", "starting_structure": "a calculated one from the Alexandria database"}, "values": {"sites": {"Au": {"isomer_shift_mm_per_s": null, "quadrupole_splitting_mm_per_s": -2.02, "Vzz_1e21_V_per_m2": -19.0, "asymmetry": 0, "Vzz_axis": "along c (towards a neighbouring Zr)"}}}, "ground_state": {"method": "r²SCAN", "program": "dft", "energy_above_hull_meV_per_atom": 0, "magnetic_order": "none"}, "notes_on_the_results": {"notes": ["The parameters are for atoms at rest. Velocities are for the γ ray of 77.3 keV. The splitting has the sign of eQVzz, for the ground level's tabulated quadrupole moment Q of +547 mb (Stone, IAEA, INDC(NDS)-0833, 2021).", "At Au the isomer shift comes out as +5.04 mm/s.", "By Löwdin's projections in the DFT code, Au's d orbitals hold 9.57 electrons, and dxy + dx²−y² − (dxz + dyz)/2 − dz² is +0.02, with z along the axis of Vzz. These counts move charge from anions to cations, so they compare only between sites with like neighbours, and to about 0.03 electron. A positive imbalance makes Vzz more positive, but uneven p orbitals, which aren't counted, often outweigh it.", "The isomer shift is against a source in Pt, from the density at the nucleus by a straight line that is fitted to the measured shifts of 12 sites. It misses those by nearly a fifth of their range, so the shift isn't given as a value."]}, "run_times": {"this_property": ["r²SCAN single point with electric field gradients (4 atoms, 12,288 k-points): 91 s on 4 vCPUs (Intel Xeon).", "r²SCAN single point with electric field gradients on a coarser k-mesh as a check (4 atoms, 5,054 k-points): 76 s on 4 vCPUs (Intel Xeon).", "r²SCAN single point (4 atoms, 2,700 k-points): 37 s on 4 vCPUs (AMD EPYC).", "Together these used 14 vCPU-minutes."]}}